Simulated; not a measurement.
{"formula": "BaCu2Sn2", "space_group": "P4/nmm", "property": "Mössbauer parameters", "of": {"nucleus": "119Sn"}, "method": {"name": "r²SCAN", "program": "dft", "known_error": "In our tests its isomer shifts missed 27 measured ones by 0.12 mm/s on average, and its splittings were typically a quarter off, and too large for tin(II)."}, "notes": ["The parameters are for atoms at rest. Velocities are for the γ ray of 23.87 keV. The splitting has the sign of eQVzz, for the excited level's tabulated quadrupole moment Q of −132 mb (Stone, IAEA, INDC(NDS)-0833, 2021). A site's number counts its element's sites in the structure's order.", "The isomer shift is against CaSnO₃ or SnO₂, from the density at the nucleus by a straight line that is fitted to the measured shifts of 27 sites. How well it ranks similar crystals hasn't been tested.", "Spin–orbit coupling is left out, which can move the gradients at and beside Sn. In our tests it moved some heavy elements' by next to nothing, and Bi's in Bi₂Se₃ by over half."], "caution": "The crystal's structure or ground state is in some doubt; see the notes after the results.", "structure": {"origin_choice": 2, "cell": {"a": 4.64, "c": 10.922}, "sites": [["Ba", "2c", 0.25, 0.25, 0.2422], ["Cu", "2a", 0.75, 0.25, 0], ["Cu", "2c", 0.25, 0.25, 0.6313], ["Sn", "2b", 0.75, 0.25, 0.5], ["Sn", "2c", 0.25, 0.25, 0.8813]], "relaxed_in": "r²SCAN", "starting_structure": "a calculated one from the Open Quantum Materials Database"}, "values": {"sites": {"Sn1": {"isomer_shift_mm_per_s": 2.11, "quadrupole_splitting_mm_per_s": 1.45, "Vzz_1e21_V_per_m2": -17.5, "asymmetry": 0, "Vzz_axis": "along c"}, "Sn2": {"isomer_shift_mm_per_s": 1.91, "quadrupole_splitting_mm_per_s": -0.33, "Vzz_1e21_V_per_m2": 3.99, "asymmetry": 0, "Vzz_axis": "along c (towards a neighbouring Cu)"}}, "mean_isomer_shift_mm_per_s": 2.01}, "ground_state": {"method": "r²SCAN", "program": "dft", "energy_above_hull_meV_per_atom": 65, "magnetic_order": "none"}, "notes_on_the_results": {"notes": ["By Löwdin's projections, Sn1's valence shell holds 1.49 s and 2.86 p electrons, of which the p orbital along the axis of Vzz holds 1.12 electrons, and the two across it 0.87 each on average; Sn2's valence shell holds 1.46 s and 3.16 p electrons, of which the p orbital along the axis of Vzz holds 1.03 electrons, and the two across it 1.06 each on average. These counts move charge from anions to cations, so they compare only between sites with like neighbours, and to about 0.03 electron. In our tests such counts followed large changes of a gradient, but not always those of about 10%. In a few test crystals an s electron was worth about +3.6 mm/s of shift, and a p electron −0.4.", "The remaining notes are on the crystal's structure and ground state.", "Another structure of this formula, one built by analogy with a form of SrCu₂Sn₂, in space group C2/m, lies 30 meV per atom below the crystal."]}, "run_times": {"this_property": ["r²SCAN single point with electric field gradients (10 atoms, 1,620 k-points): 35 s on 16 vCPUs (Intel Xeon).", "r²SCAN single point with electric field gradients (10 atoms, 784 k-points): 65 s on 4 vCPUs (Intel Xeon).", "r²SCAN single point (10 atoms, 384 k-points): 63 s on 4 vCPUs (Intel Xeon).", "Together these used 18 vCPU-minutes."]}}